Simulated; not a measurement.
{"formula": "BaMoO4", "space_group": "I4_1/a", "property": "barrier to an ion's migration", "of": {"ion": "Ba", "charge": 2, "mechanism": "interstitial", "path": "the easiest"}, "method": {"name": "HSE06 in a supercell, on paths from nudged elastic bands in the learned potential PET-MAD", "program": "The DFT code, with UPET 0.3.1 and ASE 3.30 for the paths", "known_error": "In our tests on 21 barriers of charged defects in insulators, nearly all of them vacancies, HSE06 missed the measured one by 0.16 eV on average and was too low in 17, where r²SCAN missed by 0.13 eV."}, "notes": ["The barrier is the least energy, above the lowest form of one isolated interstitial, at which the hops that were found join into an endless path. The energy to make the interstitial, its binding to other defects, and zero-point motion are left out.", "The supercell has 96 atoms and repeats every 11.2 Å, with the crystal's lattice held. The interstitial is made by adding Ba²⁺, against a uniform background charge, so no polaron goes with it. The lattice is r²SCAN's, and HSE06's own could give another barrier. The potential has no notion of charge, so its own energies may be those of another charge.", "The potential's own values, the hops' lengths and the size corrections come from structures that the learned potential PET-MAD relaxed and DFT didn't. The potential was trained on r²SCAN, and has no notion of charge.", "Each energy has its own size correction, for the strain between the defect and its periodic copies, which the potential finds in a cell of 192 atoms. By a sum over point charges, the charge's interaction with its copies makes the barrier too high by about 0.5 eV divided by the static permittivity, which wasn't calculated.", "HSE06 samples the supercell's whole zone with one special k-point.", "Fixed settings of the search for hops, unless a run says otherwise: BFGS relaxes the defect's forms to 0.015 eV/Å or for 150 steps, whichever comes first. A band starts with 5 to 9 images between its ends, and has springs of 1 eV/Å² and the improved tangent. FIRE moves it to 0.3 eV/Å or for 25 steps, and then, with its top image climbing and looser limits for the others, to 0.04 eV/Å or for 80 steps. A band that passes a resting place is split there. A top image that hasn't settled is then moved on its own, by BFGS. A hop is given up if its ends relax to other places, if over 0.12 eV/Å is left on its top image, or if an atom jumps over 2.2 Å between images. In a larger cell BFGS relaxes each form and saddle to 0.01 eV/Å or for 110 steps, with a saddle kept from moving along its band. Any band still running 120 minutes into the search is stopped, and so is any relaxation at 180 minutes.", "Fixed settings of DFT's correction of a hop: it takes up to 10 quasi-Newton steps, which start from the potential's force constants and move no atom over 0.2 Å. They end once the next is predicted to change the energy by under 0.02 eV, or 0.06 after the last that is allowed, and that change is added. A saddle whose first forces reach 0.15 eV/Å (rms) is also tested by a step off it, if any step is left. HSE06 takes its own such steps after the semilocal functional's, from that one's geometry and force constants wherever it has settled the cell.", "The remaining notes are on the crystal's structure and ground state.", "In a wide-gap oxide of Ti, V, Nb, Ta, Mo or W, the gap in r²SCAN is typically 0 to 15% below the measured edge of absorption, by our tests."], "caution": "Some of these results are doubtful; see the notes after them.", "values": {"barrier_eV": 0.16, "path_crosses_the_crystal": "along a, or along a like direction in a separate row", "hops_calculated_in_DFT": [{"between": "two like interstitial sites", "atoms_move_by_Å": [2.88, 2.76], "saddle_above_the_lowest_form_eV": 0.16}], "neighbours_of_the_ion_that_moves_farthest": {"at_the_limiting_saddle": "5 O at 2.50 to 2.72 Å, 2 more O at 3.06 to 3.24 Å and 3 Mo at 3.24 to 3.55 Å", "nearest_other_atom_there": "Ba at 3.18 Å", "nearest_O_there_had_they_not_moved": "1.79 to 2.93 Å", "nearest_O_when_it_is_on_its_lattice_site": "8 at 2.75 to 2.79 Å"}, "size_correction_in_the_barrier_eV": -0.04, "by_the_learned_potential_alone": {"barrier_eV": 0.08, "energies_along_the_limiting_hop_without_size_correction_eV": [0.0, 0.09, 0.1, 0.12, 0.12, 0.1, 0.02], "limiting_hop_bows_by_Å": 0.1}}, "structure": {"origin_choice": 2, "cell": {"a": 5.616, "c": 12.758}, "sites": [["Ba", "4a", 0, 0.25, 0.125], ["Mo", "4b", 0, 0.25, 0.625], ["O", "16f", 0.1208, 0.0177, 0.7025]], "relaxed_in": "r²SCAN", "starting_structure": "a measured one from the Crystallography Open Database"}, "ground_state": {"method": "r²SCAN", "program": "dft", "energy_above_hull_meV_per_atom": 0, "magnetic_order": "none"}, "notes_on_the_results": {"notes": ["As the potential relaxes it, without DFT, the interstitial is at (0.45, 0.24, 0.62), with 6 O at 2.45 to 2.67 Å, 1 more O at 3.02 Å and 3 Mo at 3.24 to 3.35 Å.", "As the potential relaxes it, the interstitial has equivalent places 0.5 Å apart, which the search counts as one. No saddle was sought for the step between them, so if the path needs that step, the barrier may be higher.", "For comparison, r²SCAN by the DFT code puts the limiting saddle 0.12 eV above the same form of the interstitial, with the same correction for the cell's size, where HSE06 has 0.16. The semilocal functional's forces were already small for the interstitial, which it left as the potential had relaxed it.", "On the interstitial as the potential had relaxed it, HSE06 found forces of 0.60 eV/Å (rms), and took 1 step, which moved atoms by up to 0.08 Å. On the saddle as r²SCAN had relaxed it, HSE06 found forces of 0.53 eV/Å (rms), and took 2 steps, which moved atoms by up to 0.11 Å.", "HSE06's barrier was sought only for the easiest path. In the semilocal functional, the easiest path takes 0.12 eV, and joining hops into one network in all three directions takes 0.88 eV, by a calculation that rests partly on structures which only the potential relaxed.", "In the supercell the potential has 0.12 eV for the saddle that limits its own easiest path, and on the same structures, with no atom moved, a second potential, PET-OMat, has 0.12 eV.", "The search follows a limited number of forms and hops, and can miss a lower path. Of 13 candidate hops, 9 were followed to a saddle, and 3 of those proved to be several hops in a row.", "The remaining notes are on the crystal's structure and ground state.", "Learned potentials relaxed some other structures of this formula and put them higher, and DFT didn't calculate them, so one may still be lower."]}, "run_times": {"this_property": ["HSE06 single point, 7 runs: from 8 s (12 atoms, 16 k-points) to 2.0 min (97 atoms, 1 k-point, charged cell) on 16 vCPUs (AMD EPYC), summing to 10 min.", "r²SCAN single point, 4 runs: from 4 s (12 atoms, 16 k-points) to 41 s (97 atoms, 1 k-point, charged cell) on 4 vCPUs (AMD EPYC), summing to 1.8 min.", "The learned potential PET-MAD, relaxations and nudged elastic bands for an interstitial's hops (97 atoms, at least 9 paths, minima and saddles relaxed again with 193 atoms): 84 min on 16 vCPUs (AMD EPYC).", "The learned potential PET-MAD, finite-difference Hessian to precondition DFT's steps, 2 runs (97 atoms): 80 to 86 s each on 4 vCPUs (Intel Xeon).", "Together these used 25 vCPU-hours."]}}